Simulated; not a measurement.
{"formula": "Mg2CrF6", "space_group": "P4_2/mnm", "property": "band gap", "method": {"name": "HSE06, without phonons or spin–orbit coupling", "program": "dft", "known_error": "In our tests on 44 magnetic insulators of 3d metals, HSE06 missed the measured gap, mostly an edge of absorption, by 0.7 eV on average, and was usually too wide."}, "notes": ["Excitations within a partly filled d shell can absorb light far below this gap.", "The remaining notes are on the crystal's structure and ground state.", "r²SCAN+U can choose the wrong magnetic order, or give one to a crystal that really has none."], "caution": "The crystal's structure or ground state is in some doubt; see the notes after the results.", "structure": {"cell": {"a": 4.634, "c": 9.571}, "sites": [["Mg", "4e", 0, 0, 0.332], ["Cr", "2a", 0, 0, 0], ["F", "4f", 0.3058, 0.3058, 0], ["F", "8j", 0.2976, 0.2976, 0.3229]], "relaxed_in": "r²SCAN+U (U = 1 eV on Cr)", "starting_structure": "a guess, made by putting other elements into a known structure and scaling its cell"}, "values": {"band_gap_eV": 3.72, "gap_type": "direct", "valence_top_at": "Γ", "conduction_bottom_at": "Γ", "least_direct_gap_eV": 3.72, "sizes_of_the_largest_moments_within_atomic_spheres_μB": {"Cr": 3.18}}, "ground_state": {"method": "r²SCAN+U", "program": "dft", "energy_above_hull_meV_per_atom": 33, "band_gap_eV": 1.78, "magnetic_order": "ferromagnetic", "kind_of_order_is_decided_in_this_method": false}, "notes_on_the_results": {"notes": ["Both edges belong to the majority spin.", "The valence bands are as high at M, to within 0.01 eV.", "The remaining notes are on the crystal's structure and ground state.", "The lowest calculated mixture of competing phases rests on the fitted energy of Cr, with which that metal's compounds are usually off by 0.1 eV for each of its atoms, and seldom by over 0.3. Alloys and other metal-rich compounds of Cr are left out in r²SCAN+U, and one of them might lower the mixture.", "The magnetic order is undecided, since the lowest states are too close to rank with confidence.", "The gap depends on the order: in r²SCAN+U and on the same k-points, another state, with opposed spins and no net moment, has a gap that is 0.13 eV wider."]}, "run_times": {"this_property": ["HSE06 single point with band energies (18 atoms, 75 k-points, bands at 5 k-points, spin-polarised): 65 s on 16 vCPUs (AMD EPYC)."]}}